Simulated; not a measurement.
{"formula": "ScRhAu2", "space_group": "P4/mmm", "property": "Mössbauer parameters", "of": {"nucleus": "197Au"}, "method": {"name": "r²SCAN", "program": "dft", "known_error": "Those of linear gold(I) were 11 to 38% too small, and those of square-planar gold(III) up to 1.9 mm/s off, most of all where the measured one is near zero."}, "notes": ["Spin–orbit coupling is left out, which can move the gradients at and beside Au. In our tests it moved some heavy elements' by next to nothing, and Bi's in Bi₂Se₃ by over half.", "The line was fitted to shifts from −1.47 to +2.45 mm/s, so one outside that range may be further off."], "values": {"sites": {"Au": {"isomer_shift_mm_per_s": null, "quadrupole_splitting_mm_per_s": 1.46, "Vzz_1e21_V_per_m2": 13.1, "asymmetry": 0.55, "Vzz_axis": "at right angles to c"}}}, "structure": {"cell": {"a": 3.958, "c": 4.225}, "sites": [["Sc", "1a", 0, 0, 0], ["Rh", "1c", 0.5, 0.5, 0], ["Au", "2e", 0, 0.5, 0.5]], "relaxed_in": "r²SCAN", "starting_structure": "a calculated one from the Open Quantum Materials Database"}, "ground_state": {"method": "r²SCAN", "program": "dft", "energy_above_hull_meV_per_atom": 0, "magnetic_order": "none"}, "notes_on_the_results": {"notes": ["The parameters are for atoms at rest. Velocities are for the γ ray of 77.3 keV. The splitting has the sign of eQVzz, for the ground level's tabulated quadrupole moment Q of +547 mb (Stone, IAEA, INDC(NDS)-0833, 2021).", "At Au the isomer shift comes out as +2.61 mm/s.", "By Löwdin's projections in the DFT code, Au's d orbitals hold 9.62 electrons, and dxy + dx²−y² − (dxz + dyz)/2 − dz² is +0.01, with z along the axis of Vzz. These counts move charge from anions to cations, so they compare only between sites with like neighbours, and to about 0.03 electron. A positive imbalance makes Vzz more positive, but uneven p orbitals, which aren't counted, often outweigh it.", "The isomer shift is against a source in Pt, from the density at the nucleus by a straight line that is fitted to the measured shifts of 12 sites. It misses those by nearly a fifth of their range, so the shift isn't given as a value."]}, "run_times": {"this_property": ["r²SCAN single point with electric field gradients (4 atoms, 14,896 k-points): 68 s on 4 vCPUs (Intel Xeon).", "r²SCAN single point with electric field gradients on a coarser k-mesh as a check (4 atoms, 5,850 k-points): 24 s on 4 vCPUs (Intel Xeon).", "r²SCAN single point (4 atoms, 3,136 k-points): 18 s on 4 vCPUs (AMD EPYC).", "Together these used 7.3 vCPU-minutes."]}}